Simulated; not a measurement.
{"formula": "Ba2SnBiP", "space_group": "P2_1/m", "property": "relaxed structure and formation energy", "method": {"name": "r²SCAN+rVV10", "program": "dft"}, "notes": ["A learned potential took the relaxation's first steps, and DFT finished it. No distortion of lower symmetry was looked for, except any that an order of spins or orbitals brings, so the crystal may be unstable against one.", "The values with spin–orbit coupling rest on a further run, with no atom moved. All the others leave it out.", "The hull is built from a list of measured and predicted phases of these elements, in the same method. Most of those were relaxed by a learned potential and then loosely by DFT, which in a few left the potential's cell as it was.", "Without spin–orbit coupling, which lowers free atoms of Tl, Pb, Bi and Po, the cohesive energy is too high.", "A label such as Ba1 counts that element's sites, in the structure's order.", "Our list of phases has no other structure of this formula, so none was compared."], "caution": "Some of these results are doubtful; see the notes after them.", "structure": {"cell": {"a": 7.949, "b": 4.649, "c": 10.877, "beta": 108.56}, "sites": [["Ba", "2e", 0.2196, 0.25, 0.4769], ["Ba", "2e", 0.2292, 0.25, 0.886], ["Sn", "2e", 0.5053, 0.25, 0.3031], ["Bi", "2e", 0.7039, 0.25, 0.8427], ["P", "2e", 0.8277, 0.25, 0.3184]], "relaxed_in": "r²SCAN+rVV10", "before_relaxation": {"source": "a calculated one from the Alexandria database", "space_group": "P2_1/m", "cell": {"a": 8.016, "b": 4.726, "c": 11.077, "beta": 108.87}, "sites": [["Ba", "2e", 0.2201, 0.25, 0.4803], ["Ba", "2e", 0.2334, 0.25, 0.8816], ["Sn", "2e", 0.5007, 0.25, 0.3005], ["Bi", "2e", 0.7036, 0.25, 0.8474], ["P", "2e", 0.827, 0.25, 0.321]]}}, "values": {"formation_energy_eV_per_atom": -0.951, "energy_above_hull_meV_per_atom": 34, "cohesive_energy_eV_per_atom": 3.75, "band_gap_eV": 0.0, "states_at_fermi_level_per_eV_per_atom": null, "unenhanced_sommerfeld_coefficient_mJ_per_K2_per_mol_of_atoms": null, "density_g_per_cm3": 5.52, "volume_Å3_per_atom": 38.11, "magnetic_order": "none", "formation_energy_with_spin_orbit_eV_per_atom": -0.946, "band_gap_with_spin_orbit_eV": 0.0, "states_at_fermi_level_with_spin_orbit_per_eV_per_atom": null, "dimensions_of_bonding": 3, "is_polar": false, "nearest_neighbours_Å": {"Sn–P": 2.52, "Sn–Bi": 3.0, "Ba–P": 3.04}, "neighbours": {"Ba1": "3 P (1 at 3.04 and 2 at 3.32 Å) [BaP₃, with angles of 89 and 94°]", "Ba2": "2 P at 3.15 Å (95° apart) and 4 Bi (2 at 3.66, 1 at 3.95 and 1 at 4.05 Å)", "Sn": "1 P at 2.52 Å and 2 Bi at 3.00 Å", "Bi": "2 Sn at 3.00 Å (102° apart) and 4 Ba (2 at 3.66, 1 at 3.95 and 1 at 4.05 Å) [2 more Ba at 4.38 Å]", "P": "1 Sn at 2.52 Å and 5 Ba (1 at 3.04, 2 at 3.15 and 2 at 3.32 Å) [PSnBa₅ octahedron, angles 73 to 107°]"}, "shortest_distances_of_other_pairs_Å": {"Ba–Sn": 3.39}, "lowest_mixture_of_other_formulas": [{"formula": "Ba3Sn2P4", "space_group": "P2_1/c", "share_of_atoms": 0.45, "formation_energy_eV_per_atom": -0.964, "structure_is_from": "the Materials Project"}, {"formula": "Ba11Bi10", "space_group": "Immm", "share_of_atoms": 0.323, "formation_energy_eV_per_atom": -1.142, "structure_is_by_analogy": true}, {"formula": "BaSn2", "space_group": "P-3m1", "share_of_atoms": 0.15, "formation_energy_eV_per_atom": -0.726, "structure_is_from": "the Materials Project"}, {"formula": "Ba2Bi3", "space_group": "Immm", "share_of_atoms": 0.077, "formation_energy_eV_per_atom": -0.952, "structure_is_from": "the Materials Project"}], "energy_above_that_mixture_meV_per_atom": 34}, "notes_on_the_results": {"notes": ["Through its 3 P, Ba1 shares edges with 3 Ba, and corners with 6 Ba (Ba–P–Ba 89 to 166°). Through its 2 P, Ba2 shares an edge with 1 Ba, and corners with 6 Ba (Ba–P–Ba 95 to 166°). That count leaves out Sn and Bi.", "The formation energy is relative to bcc Ba, grey Sn, rhombohedral Bi and black P (measured enthalpies usually start from red P or else from white P, which lies higher).", "No moments survive from a start with parallel spins.", "It has no gap, as the valence and conduction bands overlap, by at least 0.09 eV.", "With spin–orbit coupling it has no gap, as the valence and conduction bands overlap by at least 0.12 eV. Without it there is none, as they overlap by at least 0.09 eV. The two overlaps come from different k-points, so a change in them needn't all be the coupling's.", "Its bands, in r²SCAN+rVV10, touch or overlap only slightly, and that functional can close a real gap.", "No value is given for the states at the Fermi level or the Sommerfeld coefficient, since the states vary too steeply with energy there for an average to describe them."], "on_the_method": {"known_error": "On compounds with a large volume per atom in our tests, it missed measured formation enthalpies by 0.06 eV per atom and volumes by 1.7% on average. Its competing phases and elements may have used any of our builds. Put on one zero, their energies agreed within 0.13 meV per atom in nine of ten, but about one magnetic run in fifty ended in another state."}}, "run_times": {"relaxation_and_ground_state": ["The learned potential PET-MAD, first guess at the structure, which DFT may not use (10 atoms): 15 s on 4 vCPUs (Intel Xeon).", "r²SCAN+rVV10 single point, 2 runs (10 atoms): 15 s (96 k-points, light settings) and 16 s (30 k-points, spin-polarised) on 4 vCPUs (AMD EPYC).", "r²SCAN+rVV10 single point (10 atoms, 96 k-points, spin-polarised, light settings): 10 s on 16 vCPUs (AMD EPYC).", "r²SCAN+rVV10 relaxation, 2 runs (10 atoms): 16 s (240 k-points, 2 steps) and 26 s (96 k-points, 9 steps) on 16 vCPUs (AMD EPYC).", "r²SCAN+rVV10 single point with band energies, 3 runs (10 atoms, 120 k-points): from 10 s (bands at 15 k-points) to 22 s (bands at 200 k-points) on 16 vCPUs (AMD EPYC), summing to 45 s.", "r²SCAN+rVV10 single point with density of states (10 atoms, 48 k-points, 384-point k-mesh for the density of states): 18 s on 16 vCPUs (AMD EPYC).", "r²SCAN+rVV10+SOC single point with density of states (10 atoms, 48 k-points, 384-point k-mesh for the density of states): 2.5 min on 16 vCPUs (AMD EPYC).", "r²SCAN+rVV10+SOC single point with band energies (10 atoms, 48 k-points, bands at 13 k-points): 16 s on 16 vCPUs (AMD EPYC).", "Together these used 77 vCPU-minutes."]}}